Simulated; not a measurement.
{"formula": "Na3B3O5(OH)2", "space_group": "Pnma", "property": "orbital make-up of the electronic states", "method": {"name": "r²SCAN, with Löwdin's projections of the states", "program": "our DFT code", "known_error": "In our tests on 61 crystals, our DFT code and VASP agreed within 0.05 eV on a centre and 1 point on a share nine times in ten, but another choice of orbitals often changes a share by 10 to 60% of itself, and typically moves a centre by 0.1 eV, or by 0.3 for an early metal's d and 0.7 for a metal's p."}, "notes": ["Our DFT code projects the states on free atoms' orbitals, made orthogonal by Löwdin's method, and our own script averages over energy, so counts and shares are approximate.", "A shell's centre is the mean energy of the middle 80% of its filled states, over all its element's atoms, and its marks are the means around their 10% and 90% points. Its count includes its share of the bonds, so a formally empty shell has one too.", "What a shell has below the lowest energy that is counted, as in the 2s bands of N, O and F, is left out, so its count can be short.", "Energies are from the valence-band top, and states are counted down to −12 eV. A shell may have gaps between its marks, so its centre is a mean and needn't be a level. Weight in a distant band can pull a mark far out, and the centre too.", "The shares of the highest filled and the lowest empty state are means over any states that are degenerate with them. Those within 0.3 eV can differ, since a flatter band nearby can outweigh that state.", "The remaining notes are on the crystal's structure and ground state.", "The gap in r²SCAN is typically 20 to 30% too narrow, by our tests."], "caution": "Some of these results are doubtful; see the notes after them.", "structure": {"cell": {"a": 8.862, "b": 7.11, "c": 9.53}, "sites": [["Na", "4c", 0.0368, 0.25, 0.1696], ["Na", "8d", 0.2285, 0.5022, 0.8031], ["H", "8d", 0.0844, 0.6208, 0.1081], ["B", "4c", 0.1773, 0.25, 0.5196], ["B", "4c", 0.4047, 0.25, 0.0426], ["B", "4c", 0.4857, 0.25, 0.7845], ["O", "4c", 0.061, 0.25, 0.4201], ["O", "4c", 0.1395, 0.25, 0.6597], ["O", "4c", 0.3008, 0.25, 0.1421], ["O", "4c", 0.3211, 0.25, 0.4755], ["O", "4c", 0.3733, 0.25, 0.8994], ["O", "8d", 0.0338, 0.5806, 0.195]], "relaxed_in": "r²SCAN", "starting_structure": "a measured one from the Crystallography Open Database"}, "values": {"filled_shells": {"H 1s": {"electrons_per_atom": 0.4, "centre_eV": -6.21, "lower_mark_eV": -8.4, "upper_mark_eV": -3.7}, "B 2p": {"electrons_per_atom": 1.1, "centre_eV": -4.9, "lower_mark_eV": -7.2, "upper_mark_eV": -2.1}, "O 2p": {"electrons_per_atom": 5.0, "centre_eV": -2.87, "lower_mark_eV": -7.0, "upper_mark_eV": -0.6}}, "shares_within_0.3_eV_of_the_valence_band_top_percent": {"O 2p": 95, "B 2p": 2, "the rest": 3}, "shares_within_0.3_eV_of_the_conduction_band_bottom_percent": {"H 1s": 3, "O 2p": 3, "B 2p": 1, "the rest": 93}, "shares_of_the_highest_filled_state_percent": {"O 2p": 97, "B 2p": 1, "the rest": 2}, "shares_of_the_lowest_empty_state_percent": {"H 1s": 3, "O 2p": 1, "the rest": 96}}, "ground_state": {"method": "r²SCAN", "program": "our DFT code", "energy_above_hull_meV_per_atom": 0, "magnetic_order": "none"}, "notes_on_the_results": {"notes": ["The rest of the states lies in shells that aren't named, such as most elements' outer s, or in no orbital, as between the atoms. At the conduction-band bottom it is so large that the named shells are a poor description. Most metals' empty p shells aren't projected on, so their neighbours' counts and shares take in part of that weight."]}, "run_times": {"this_property": ["Our DFT code, r²SCAN single point with density of states (60 atoms, 36 k-points, 336-point k-mesh for the density of states): 1.8 min on 16 vCPUs (AMD EPYC)."]}}